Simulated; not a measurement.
{"formula": "Sr6YAl(BO3)6", "space_group": "R-3", "property": "point defect", "of": {"defect": "O vacancy", "site": ["O", "18f", 0.0088, 0.2633, 0.195]}, "method": {"name": "HSE06 supercell at one k-point, with the atoms held where r²SCAN left them after a search in PBEsol, and corrected for its size", "program": "VASP 6.6.1, with our DFT code for the band gap and the permittivities, and pydefect 0.10.1 for the correction", "known_error": "Seven anion vacancies' levels were 0.5 eV from measured ones on average."}, "notes": ["The remaining notes are on the crystal's structure and ground state.", "The gap in r²SCAN is typically 20 to 30% too narrow, by our tests."], "caution": "Some of these results are doubtful; see the notes after them.", "values": {"host_band_gap_eV": 6.82, "stable_charges": [2, 0, -1, -2], "transition_levels": [{"charges": "+2/0", "above_valence_band_eV": 3.87, "below_conduction_band_eV": 2.95}, {"charges": "0/-1", "above_valence_band_eV": 6.03, "below_conduction_band_eV": 0.79}, {"charges": "-1/-2", "above_valence_band_eV": 6.35, "below_conduction_band_eV": 0.47}]}, "structure": {"cell": {"a": 12.164, "c": 9.089}, "sites": [["Sr", "18f", 0.042, 0.4725, 0.3045], ["Y", "3a", 0, 0, 0], ["Al", "3b", 0, 0, 0.5], ["B", "18f", 0.0573, 0.1901, 0.244], ["O", "18f", 0.0088, 0.2633, 0.195], ["O", "18f", 0.0312, 0.8701, 0.151], ["O", "18f", 0.0413, 0.1494, 0.3884]], "relaxed_in": "r²SCAN", "starting_structure": "a calculated one from the Materials Cloud three-dimensional crystals database, as copied in the data set Massive Atomic Diversity"}, "ground_state": {"method": "r²SCAN", "program": "our DFT code", "energy_above_hull_meV_per_atom": 0, "magnetic_order": "none"}, "notes_on_the_results": {"notes": ["Charges from +2 to −2 were calculated, in a supercell of 128 atoms whose images lie 12.2 Å apart. There, at one mean-value k-point, away from Γ, VASP relaxed eleven defect structures with PBEsol, and then, with r²SCAN, the best at each charge that the defect held. A relaxation stops, often at its first step in the second functional, once it is predicted to gain under 4 meV more in the first or 8 meV in the second, and that gain is counted. One that runs out of steps may have up to 50 meV left. The size correction (after Kumagai and Oba) uses a static permittivity of 10.1 to 10.4 by axis. Of three sites it is on the one that is lowest at a charge of +2, by 0.21 and 1.24 eV in PBEsol. Its other charges were started only there, and on another site its levels may differ.", "VASP then ran HSE06 on five of the defect's structures and on the perfect cell, with the atoms held. Those are the states that were stable in r²SCAN or might become so, and the hybrid hasn't tested any other charge. The valence-band top is the perfect cell's highest level, moved by r²SCAN's step from its k-point to the true top, and the gap of 6.8 eV is HSE06's by our DFT code.", "As the Fermi level rises through the gap, the defect's charge goes from +2 to 0, then −1, then −2. (+2/0) lies 3.87 eV above the valence-band top and 2.95 eV below the conduction-band bottom. It takes more than one electron at once (negative U), and there the charge +1 lies 0.32 eV higher. (0/−1) lies 6.03 eV above the valence-band top and 0.79 eV below the conduction-band bottom. (−1/−2) lies 6.35 eV above the valence-band top and 0.47 eV below the conduction-band bottom.", "Counting from the valence-band top, the study from r²SCAN's energies, in the same gap, has (+2/0) at 3.77 eV; (0/−1) at 5.97 eV; (−1/−2) at 6.35 eV.", "At a charge of +2, its nearest B (at first 1.37 Å away) moves about 0.6 Å outwards. At a charge of 0, its nearest B (at first 1.37 Å away) moves about 0.1 Å inwards. At a charge of −1, with one unpaired electron and 49% of the atoms' spin on one B and one Y, its nearest B (at first 1.37 Å away) moves about 0.1 Å inwards. At a charge of −2, its nearest B (at first 1.37 Å away) moves about 0.05 Å inwards.", "In the study in r²SCAN, the last electron at a charge of −1 and −2 is bound hardly more deeply, if at all, than one that traps itself in the perfect crystal, which gains 1.00 eV with its self-interaction avoided. So it may belong or pass to the host, and those charges may not be stable. HSE06 often makes so wide a gap too narrow, by a few tenths of an eV or, in the widest, by over 2 eV, so levels may lie further from one edge or both than is given, and one just inside the true gap may be missed."]}, "run_times": {"this_property": ["Our DFT code, r²SCAN single point (32 atoms, 3×3×3 k-mesh): 13 s on 4 vCPUs (AMD EPYC).", "Our DFT code, HSE06 single point with band energies (32 atoms, 3×3×3 k-mesh, bands at 1 k-point): 1.7 min on 16 vCPUs (Intel Xeon).", "Our DFT code, r²SCAN single point with band energies (32 atoms, 4×4×4 k-mesh, bands at 4 k-points): 12 s on 16 vCPUs (Intel Xeon).", "Our DFT code, r²SCAN DFPT Γ-point phonons, permittivity and Born charges with their ground state (32 atoms, 3×3×3 k-mesh, further k-points of its own for the field's response): 59 s on 16 vCPUs (AMD EPYC).", "pydefect, finite-size charge corrections, 18 runs: 2 to 4 s each on 4 vCPUs, summing to 49 s.", "Its runs, timed or not, include those on the perfect crystal, and the semilocal search for the defect's structures."]}}